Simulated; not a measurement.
{"series": "dissociative adsorption, as the crystal changes (reaction: Ge₂H₆(g) → GeH₃* + GeH₃*; face: (001)-2×1; cover of the other sites: H; strain: that of growth on Si; at the two atoms of one dimer (bare Ge and bare Ge))", "what_changes": "the crystal", "about": "These values are gathered from the members' own records, and the series may have further members that aren't given here. A pair of members is compared in the methods that have both. The methods disagree on it if two put it in opposite orders, each by more than any stated margin, and it's otherwise too close to tell if one is within that margin. Signs are counted likewise. A percentage is null where the mean size is within the margin. Agreement between methods doesn't show that they're right.", "quantities": [{"quantity": "the barrier from the lowest earlier minimum on the surface to the saddle, in eV", "methods_and_checks": [{"for": ["Si"], "about": "Plane-wave PAW DFT on slabs in the DFT code, with no zero-point terms. A learned potential proposed the structures, r²SCAN+rVV10 converged them, and any other method is a single point on those. This sort of step missed our check against measurements. Against 3 measured activation energies of hydrides' and HCl's sticking on Si(001) and Ge(001), with zero-point terms added and the lowest of our mechanisms for each, r²SCAN+rVV10 was off by 0.33 eV on average (98% of their mean size), and too low in each. On the same structures the error was 0.26 eV (77%) in HSE06-D3(BJ), 0.21 eV (62%) in rev-vdW-DF2, 0.19 eV (57%) in RPBE. An apparent activation energy of sticking is only a rough measure of the saddle's energy from the gas. RPBE has no dispersion term, so can put a state that dispersion binds, as it does a large adsorbed molecule, far too high. The methods' agreement is therefore also counted without it."}, {"for": ["Si₀.₅Ge₀.₅", "Si₀.₇₅Ge₀.₂₅"], "about": "Plane-wave PAW DFT on slabs in the DFT code, with no zero-point terms. A learned potential proposed the structures, r²SCAN+rVV10 converged them, and any other method is a single point on those. This sort of step missed our check against measurements. Against 3 measured activation energies of hydrides' and HCl's sticking on Si(001) and Ge(001), with zero-point terms added and the lowest of our mechanisms for each, r²SCAN+rVV10 was off by 0.33 eV on average (98% of their mean size), and too low in each. On the same structures the error was 0.26 eV (77%) in HSE06-D3(BJ), 0.21 eV (62%) in rev-vdW-DF2, 0.19 eV (57%) in RPBE. An apparent activation energy of sticking is only a rough measure of the saddle's energy from the gas. RPBE has no dispersion term, so can put a state that dispersion binds, as it does a large adsorbed molecule, far too high. The methods' agreement is therefore also counted without it. A value “on a cluster” is a hybrid's on the slab, corrected to the named method on a cluster that is cut from it, and so isn't independent of that hybrid's."}], "members": [{"member": "Si", "r²SCAN+rVV10": 0.55, "HSE06-D3(BJ)": 0.45, "rev-vdW-DF2": 0.54, "RPBE": 0.86, "ωB97M-V": 0.55}, {"member": "Si₀.₅Ge₀.₅", "note": "Its own record lists a doubt.", "r²SCAN+rVV10": 0.94, "HSE06-D3(BJ)": 1.01, "rev-vdW-DF2": 0.96, "RPBE": 0.83, "ωB97M-V on a cluster": 1.18}, {"member": "Si₀.₇₅Ge₀.₂₅", "note": "Its own record lists a doubt.", "r²SCAN+rVV10": 0.88, "HSE06-D3(BJ)": 0.95, "rev-vdW-DF2": 0.89, "RPBE": 0.74, "ωB97M-V on a cluster": 1.13}], "agreement": {"margin": 0.03, "all methods but RPBE and ωB97M-V on a cluster": {"on_each_member's_sign": {"agree": 3, "disagree": 0}, "on_each_pair's_order": {"agree": 3, "disagree": 0}}, "all methods": {"on_each_member's_sign": {"agree": 3, "disagree": 0}, "on_each_pair's_order": {"agree": 1, "disagree": 1, "too_close_to_tell": 1}}, "HSE06-D3(BJ) against r²SCAN+rVV10": {"on_each_member's_sign": {"agree": 3, "disagree": 0}, "on_each_pair's_order": {"agree": 3, "disagree": 0}, "mean_difference": 0.0133, "mean_absolute_difference_as_percent_of_the_mean_size": 10.1, "mean_absolute_difference_in_changes_between_members_as_percent_of_their_mean_size": 43.6}, "rev-vdW-DF2 against r²SCAN+rVV10": {"on_each_member's_sign": {"agree": 3, "disagree": 0}, "on_each_pair's_order": {"agree": 3, "disagree": 0}, "mean_difference": 0.00667, "mean_absolute_difference_as_percent_of_the_mean_size": 1.7, "mean_absolute_difference_in_changes_between_members_as_percent_of_their_mean_size": 7.7}, "RPBE against r²SCAN+rVV10": {"on_each_member's_sign": {"agree": 3, "disagree": 0}, "on_each_pair's_order": {"agree": 1, "disagree": 1, "too_close_to_tell": 1}, "mean_difference": 0.02, "mean_absolute_difference_as_percent_of_the_mean_size": 23.6, "mean_absolute_difference_in_changes_between_members_as_percent_of_their_mean_size": 115.4}, "ωB97M-V on a cluster against r²SCAN+rVV10": {"on_each_member's_sign": {"agree": 2, "disagree": 0}, "on_each_pair's_order": {"agree": 1, "disagree": 0}, "mean_difference": 0.245, "mean_absolute_difference_as_percent_of_the_mean_size": 26.9, "mean_absolute_difference_in_changes_between_members_as_percent_of_their_mean_size": 16.7}}}, {"quantity": "the largest rise on the whole way from the reactants to the products, any desorption included, in eV", "methods_and_checks": [{"for": ["Si"], "about": "Plane-wave PAW DFT on slabs in the DFT code, with no zero-point terms. A learned potential proposed the structures, r²SCAN+rVV10 converged them, and any other method is a single point on those. This sort of step missed our check against measurements. Against 3 measured activation energies of hydrides' and HCl's sticking on Si(001) and Ge(001), with zero-point terms added and the lowest of our mechanisms for each, r²SCAN+rVV10 was off by 0.33 eV on average (98% of their mean size), and too low in each. On the same structures the error was 0.26 eV (77%) in HSE06-D3(BJ), 0.21 eV (62%) in rev-vdW-DF2, 0.19 eV (57%) in RPBE. An apparent activation energy of sticking is only a rough measure of the saddle's energy from the gas. RPBE has no dispersion term, so can put a state that dispersion binds, as it does a large adsorbed molecule, far too high. The methods' agreement is therefore also counted without it."}, {"for": ["Si₀.₅Ge₀.₅", "Si₀.₇₅Ge₀.₂₅"], "about": "Plane-wave PAW DFT on slabs in the DFT code, with no zero-point terms. A learned potential proposed the structures, r²SCAN+rVV10 converged them, and any other method is a single point on those. This sort of step missed our check against measurements. Against 3 measured activation energies of hydrides' and HCl's sticking on Si(001) and Ge(001), with zero-point terms added and the lowest of our mechanisms for each, r²SCAN+rVV10 was off by 0.33 eV on average (98% of their mean size), and too low in each. On the same structures the error was 0.26 eV (77%) in HSE06-D3(BJ), 0.21 eV (62%) in rev-vdW-DF2, 0.19 eV (57%) in RPBE. An apparent activation energy of sticking is only a rough measure of the saddle's energy from the gas. RPBE has no dispersion term, so can put a state that dispersion binds, as it does a large adsorbed molecule, far too high. The methods' agreement is therefore also counted without it. A value “on a cluster” is a hybrid's on the slab, corrected to the named method on a cluster that is cut from it, and so isn't independent of that hybrid's."}], "members": [{"member": "Si", "r²SCAN+rVV10": 0.55, "HSE06-D3(BJ)": 0.45, "rev-vdW-DF2": 0.54, "RPBE": 1.0, "ωB97M-V": 0.55}, {"member": "Si₀.₅Ge₀.₅", "note": "Its own record lists a doubt.", "r²SCAN+rVV10": 0.94, "HSE06-D3(BJ)": 1.01, "rev-vdW-DF2": 0.96, "RPBE": 1.12, "ωB97M-V on a cluster": 1.18}, {"member": "Si₀.₇₅Ge₀.₂₅", "note": "Its own record lists a doubt.", "r²SCAN+rVV10": 0.88, "HSE06-D3(BJ)": 0.95, "rev-vdW-DF2": 0.89, "RPBE": 1.0, "ωB97M-V on a cluster": 1.13}], "agreement": {"margin": 0.03, "all methods but RPBE and ωB97M-V on a cluster": {"on_each_member's_sign": {"agree": 3, "disagree": 0}, "on_each_pair's_order": {"agree": 3, "disagree": 0}}, "all methods": {"on_each_member's_sign": {"agree": 3, "disagree": 0}, "on_each_pair's_order": {"agree": 2, "disagree": 0, "too_close_to_tell": 1}}, "HSE06-D3(BJ) against r²SCAN+rVV10": {"on_each_member's_sign": {"agree": 3, "disagree": 0}, "on_each_pair's_order": {"agree": 3, "disagree": 0}, "mean_difference": 0.0133, "mean_absolute_difference_as_percent_of_the_mean_size": 10.1, "mean_absolute_difference_in_changes_between_members_as_percent_of_their_mean_size": 43.6}, "rev-vdW-DF2 against r²SCAN+rVV10": {"on_each_member's_sign": {"agree": 3, "disagree": 0}, "on_each_pair's_order": {"agree": 3, "disagree": 0}, "mean_difference": 0.00667, "mean_absolute_difference_as_percent_of_the_mean_size": 1.7, "mean_absolute_difference_in_changes_between_members_as_percent_of_their_mean_size": 7.7}, "RPBE against r²SCAN+rVV10": {"on_each_member's_sign": {"agree": 3, "disagree": 0}, "on_each_pair's_order": {"agree": 2, "disagree": 0, "too_close_to_tell": 1}, "mean_difference": 0.25, "mean_absolute_difference_as_percent_of_the_mean_size": 31.6, "mean_absolute_difference_in_changes_between_members_as_percent_of_their_mean_size": 84.6}, "ωB97M-V on a cluster against r²SCAN+rVV10": {"on_each_member's_sign": {"agree": 2, "disagree": 0}, "on_each_pair's_order": {"agree": 1, "disagree": 0}, "mean_difference": 0.245, "mean_absolute_difference_as_percent_of_the_mean_size": 26.9, "mean_absolute_difference_in_changes_between_members_as_percent_of_their_mean_size": 16.7}}}, {"quantity": "the saddle's energy from the gas, in eV", "methods_and_checks": [{"for": ["Si"], "about": "Plane-wave PAW DFT on slabs in the DFT code, with no zero-point terms. A learned potential proposed the structures, r²SCAN+rVV10 converged them, and any other method is a single point on those. This sort of step missed our check against measurements. Against 3 measured activation energies of hydrides' and HCl's sticking on Si(001) and Ge(001), with zero-point terms added and the lowest of our mechanisms for each, r²SCAN+rVV10 was off by 0.33 eV on average (98% of their mean size), and too low in each. On the same structures the error was 0.26 eV (77%) in HSE06-D3(BJ), 0.21 eV (62%) in rev-vdW-DF2, 0.19 eV (57%) in RPBE. An apparent activation energy of sticking is only a rough measure of the saddle's energy from the gas. RPBE has no dispersion term, so can put a state that dispersion binds, as it does a large adsorbed molecule, far too high. The methods' agreement is therefore also counted without it."}, {"for": ["Si₀.₅Ge₀.₅", "Si₀.₇₅Ge₀.₂₅"], "about": "Plane-wave PAW DFT on slabs in the DFT code, with no zero-point terms. A learned potential proposed the structures, r²SCAN+rVV10 converged them, and any other method is a single point on those. This sort of step missed our check against measurements. Against 3 measured activation energies of hydrides' and HCl's sticking on Si(001) and Ge(001), with zero-point terms added and the lowest of our mechanisms for each, r²SCAN+rVV10 was off by 0.33 eV on average (98% of their mean size), and too low in each. On the same structures the error was 0.26 eV (77%) in HSE06-D3(BJ), 0.21 eV (62%) in rev-vdW-DF2, 0.19 eV (57%) in RPBE. An apparent activation energy of sticking is only a rough measure of the saddle's energy from the gas. RPBE has no dispersion term, so can put a state that dispersion binds, as it does a large adsorbed molecule, far too high. The methods' agreement is therefore also counted without it. A value “on a cluster” is a hybrid's on the slab, corrected to the named method on a cluster that is cut from it, and so isn't independent of that hybrid's."}], "members": [{"member": "Si", "r²SCAN+rVV10": 0.05, "HSE06-D3(BJ)": -0.21, "rev-vdW-DF2": 0.07, "RPBE": 1.0, "ωB97M-V": -0.03}, {"member": "Si₀.₅Ge₀.₅", "note": "Its own record lists a doubt.", "r²SCAN+rVV10": 0.44, "HSE06-D3(BJ)": 0.32, "rev-vdW-DF2": 0.51, "RPBE": 1.12, "ωB97M-V on a cluster": 0.57}, {"member": "Si₀.₇₅Ge₀.₂₅", "note": "Its own record lists a doubt.", "r²SCAN+rVV10": 0.36, "HSE06-D3(BJ)": 0.24, "rev-vdW-DF2": 0.4, "RPBE": 1.0, "ωB97M-V on a cluster": 0.5}], "agreement": {"margin": 0.03, "all methods but RPBE and ωB97M-V on a cluster": {"on_each_member's_sign": {"agree": 2, "disagree": 1}, "on_each_pair's_order": {"agree": 3, "disagree": 0}}, "all methods": {"on_each_member's_sign": {"agree": 2, "disagree": 1}, "on_each_pair's_order": {"agree": 2, "disagree": 0, "too_close_to_tell": 1}}, "HSE06-D3(BJ) against r²SCAN+rVV10": {"on_each_member's_sign": {"agree": 2, "disagree": 1}, "on_each_pair's_order": {"agree": 3, "disagree": 0}, "mean_difference": -0.167, "mean_absolute_difference_as_percent_of_the_mean_size": 58.8, "mean_absolute_difference_in_changes_between_members_as_percent_of_their_mean_size": 35.9}, "rev-vdW-DF2 against r²SCAN+rVV10": {"on_each_member's_sign": {"agree": 3, "disagree": 0}, "on_each_pair's_order": {"agree": 3, "disagree": 0}, "mean_difference": 0.0433, "mean_absolute_difference_as_percent_of_the_mean_size": 15.3, "mean_absolute_difference_in_changes_between_members_as_percent_of_their_mean_size": 12.8}, "RPBE against r²SCAN+rVV10": {"on_each_member's_sign": {"agree": 3, "disagree": 0}, "on_each_pair's_order": {"agree": 2, "disagree": 0, "too_close_to_tell": 1}, "mean_difference": 0.757, "mean_absolute_difference_as_percent_of_the_mean_size": 267.1, "mean_absolute_difference_in_changes_between_members_as_percent_of_their_mean_size": 79.5}, "ωB97M-V on a cluster against r²SCAN+rVV10": {"on_each_member's_sign": {"agree": 2, "disagree": 0}, "on_each_pair's_order": {"agree": 1, "disagree": 0}, "mean_difference": 0.135, "mean_absolute_difference_as_percent_of_the_mean_size": 33.7, "mean_absolute_difference_in_changes_between_members_as_percent_of_their_mean_size": 12.5}}}, {"quantity": "the adsorption energy, in eV", "methods_and_checks": [{"for": ["Si"], "about": "Plane-wave PAW DFT on slabs in the DFT code, with no zero-point terms. A learned potential proposed the structures, r²SCAN+rVV10 converged them, and any other method is a single point on those. This sort of step missed our check against measurements. Against 3 measured activation energies of hydrides' and HCl's sticking on Si(001) and Ge(001), with zero-point terms added and the lowest of our mechanisms for each, r²SCAN+rVV10 was off by 0.33 eV on average (98% of their mean size), and too low in each. On the same structures the error was 0.26 eV (77%) in HSE06-D3(BJ), 0.21 eV (62%) in rev-vdW-DF2, 0.19 eV (57%) in RPBE. An apparent activation energy of sticking is only a rough measure of the saddle's energy from the gas. RPBE has no dispersion term, so can put a state that dispersion binds, as it does a large adsorbed molecule, far too high. The methods' agreement is therefore also counted without it."}, {"for": ["Si₀.₅Ge₀.₅", "Si₀.₇₅Ge₀.₂₅"], "about": "Plane-wave PAW DFT on slabs in the DFT code, with no zero-point terms. A learned potential proposed the structures, r²SCAN+rVV10 converged them, and any other method is a single point on those. This sort of step missed our check against measurements. Against 3 measured activation energies of hydrides' and HCl's sticking on Si(001) and Ge(001), with zero-point terms added and the lowest of our mechanisms for each, r²SCAN+rVV10 was off by 0.33 eV on average (98% of their mean size), and too low in each. On the same structures the error was 0.26 eV (77%) in HSE06-D3(BJ), 0.21 eV (62%) in rev-vdW-DF2, 0.19 eV (57%) in RPBE. An apparent activation energy of sticking is only a rough measure of the saddle's energy from the gas. RPBE has no dispersion term, so can put a state that dispersion binds, as it does a large adsorbed molecule, far too high. The methods' agreement is therefore also counted without it. A value “on a cluster” is a hybrid's on the slab, corrected to the named method on a cluster that is cut from it, and so isn't independent of that hybrid's."}], "members": [{"member": "Si", "r²SCAN+rVV10": -0.5, "HSE06-D3(BJ)": -0.66, "rev-vdW-DF2": -0.47, "RPBE": 0.13, "ωB97M-V": -0.58}, {"member": "Si₀.₅Ge₀.₅", "note": "Its own record lists a doubt.", "r²SCAN+rVV10": -0.5, "HSE06-D3(BJ)": -0.7, "rev-vdW-DF2": -0.45, "RPBE": 0.29, "ωB97M-V on a cluster": -0.61}, {"member": "Si₀.₇₅Ge₀.₂₅", "note": "Its own record lists a doubt.", "r²SCAN+rVV10": -0.52, "HSE06-D3(BJ)": -0.72, "rev-vdW-DF2": -0.49, "RPBE": 0.26, "ωB97M-V on a cluster": -0.63}], "agreement": {"margin": 0.03, "all methods but RPBE and ωB97M-V on a cluster": {"on_each_member's_sign": {"agree": 3, "disagree": 0}, "on_each_pair's_order": {"agree": 0, "disagree": 0, "too_close_to_tell": 3}}, "all methods": {"on_each_member's_sign": {"agree": 0, "disagree": 3}, "on_each_pair's_order": {"agree": 0, "disagree": 2, "too_close_to_tell": 1}}, "HSE06-D3(BJ) against r²SCAN+rVV10": {"on_each_member's_sign": {"agree": 3, "disagree": 0}, "on_each_pair's_order": {"agree": 0, "disagree": 0, "too_close_to_tell": 3}, "mean_difference": -0.187, "mean_absolute_difference_as_percent_of_the_mean_size": 36.8, "mean_absolute_difference_in_changes_between_members_as_percent_of_their_mean_size": null}, "rev-vdW-DF2 against r²SCAN+rVV10": {"on_each_member's_sign": {"agree": 3, "disagree": 0}, "on_each_pair's_order": {"agree": 0, "disagree": 0, "too_close_to_tell": 3}, "mean_difference": 0.0367, "mean_absolute_difference_as_percent_of_the_mean_size": 7.2, "mean_absolute_difference_in_changes_between_members_as_percent_of_their_mean_size": null}, "RPBE against r²SCAN+rVV10": {"on_each_member's_sign": {"agree": 0, "disagree": 3}, "on_each_pair's_order": {"agree": 0, "disagree": 0, "too_close_to_tell": 3}, "mean_difference": 0.733, "mean_absolute_difference_as_percent_of_the_mean_size": 144.7, "mean_absolute_difference_in_changes_between_members_as_percent_of_their_mean_size": null}, "ωB97M-V on a cluster against r²SCAN+rVV10": {"on_each_member's_sign": {"agree": 2, "disagree": 0}, "on_each_pair's_order": {"agree": 0, "disagree": 0, "too_close_to_tell": 1}, "mean_difference": -0.11, "mean_absolute_difference_as_percent_of_the_mean_size": 21.6, "mean_absolute_difference_in_changes_between_members_as_percent_of_their_mean_size": null}}}, {"quantity": "the reaction energy, in eV", "methods_and_checks": [{"for": ["Si"], "about": "Plane-wave PAW DFT on slabs in the DFT code, with no zero-point terms. A learned potential proposed the structures, r²SCAN+rVV10 converged them, and any other method is a single point on those. This sort of step missed our check against measurements. Against 3 measured activation energies of hydrides' and HCl's sticking on Si(001) and Ge(001), with zero-point terms added and the lowest of our mechanisms for each, r²SCAN+rVV10 was off by 0.33 eV on average (98% of their mean size), and too low in each. On the same structures the error was 0.26 eV (77%) in HSE06-D3(BJ), 0.21 eV (62%) in rev-vdW-DF2, 0.19 eV (57%) in RPBE. An apparent activation energy of sticking is only a rough measure of the saddle's energy from the gas. RPBE has no dispersion term, so can put a state that dispersion binds, as it does a large adsorbed molecule, far too high. The methods' agreement is therefore also counted without it."}, {"for": ["Si₀.₅Ge₀.₅", "Si₀.₇₅Ge₀.₂₅"], "about": "Plane-wave PAW DFT on slabs in the DFT code, with no zero-point terms. A learned potential proposed the structures, r²SCAN+rVV10 converged them, and any other method is a single point on those. This sort of step missed our check against measurements. Against 3 measured activation energies of hydrides' and HCl's sticking on Si(001) and Ge(001), with zero-point terms added and the lowest of our mechanisms for each, r²SCAN+rVV10 was off by 0.33 eV on average (98% of their mean size), and too low in each. On the same structures the error was 0.26 eV (77%) in HSE06-D3(BJ), 0.21 eV (62%) in rev-vdW-DF2, 0.19 eV (57%) in RPBE. An apparent activation energy of sticking is only a rough measure of the saddle's energy from the gas. RPBE has no dispersion term, so can put a state that dispersion binds, as it does a large adsorbed molecule, far too high. The methods' agreement is therefore also counted without it. A value “on a cluster” is a hybrid's on the slab, corrected to the named method on a cluster that is cut from it, and so isn't independent of that hybrid's."}], "members": [{"member": "Si", "r²SCAN+rVV10": -2.24, "HSE06-D3(BJ)": -2.45, "rev-vdW-DF2": -1.95, "RPBE": -1.32, "ωB97M-V": -2.38}, {"member": "Si₀.₅Ge₀.₅", "note": "Its own record lists a doubt.", "r²SCAN+rVV10": -2.14, "HSE06-D3(BJ)": -2.36, "rev-vdW-DF2": -1.79, "RPBE": -1.18}, {"member": "Si₀.₇₅Ge₀.₂₅", "note": "Its own record lists a doubt.", "r²SCAN+rVV10": -2.21, "HSE06-D3(BJ)": -2.43, "rev-vdW-DF2": -1.9, "RPBE": -1.27}], "agreement": {"margin": 0.03, "all methods but RPBE": {"on_each_member's_sign": {"agree": 3, "disagree": 0}, "on_each_pair's_order": {"agree": 2, "disagree": 0, "too_close_to_tell": 1}}, "all methods": {"on_each_member's_sign": {"agree": 3, "disagree": 0}, "on_each_pair's_order": {"agree": 2, "disagree": 0, "too_close_to_tell": 1}}, "HSE06-D3(BJ) against r²SCAN+rVV10": {"on_each_member's_sign": {"agree": 3, "disagree": 0}, "on_each_pair's_order": {"agree": 2, "disagree": 0, "too_close_to_tell": 1}, "mean_difference": -0.217, "mean_absolute_difference_as_percent_of_the_mean_size": 9.9, "mean_absolute_difference_in_changes_between_members_as_percent_of_their_mean_size": 10.0}, "rev-vdW-DF2 against r²SCAN+rVV10": {"on_each_member's_sign": {"agree": 3, "disagree": 0}, "on_each_pair's_order": {"agree": 2, "disagree": 0, "too_close_to_tell": 1}, "mean_difference": 0.317, "mean_absolute_difference_as_percent_of_the_mean_size": 14.4, "mean_absolute_difference_in_changes_between_members_as_percent_of_their_mean_size": 60.0}, "RPBE against r²SCAN+rVV10": {"on_each_member's_sign": {"agree": 3, "disagree": 0}, "on_each_pair's_order": {"agree": 2, "disagree": 0, "too_close_to_tell": 1}, "mean_difference": 0.94, "mean_absolute_difference_as_percent_of_the_mean_size": 42.8, "mean_absolute_difference_in_changes_between_members_as_percent_of_their_mean_size": 40.0}}}]}